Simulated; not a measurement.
{"formula": "BaCa2MgSi2O8", "space_group": "P-3", "property": "point defect", "of": {"defect": "Ba vacancy"}, "method": {"name": "r²SCAN supercell at one k-point, searched from several starting structures in PBEsol, corrected for its size, and set against HSE06's band edges", "program": "VASP 6.6.1, with our DFT code for the band edges and the permittivity, and pydefect 0.10.1 for the correction", "known_error": "This sort of defect wasn't checked systematically, but donors' levels deeper than 0.1 eV were 0.4 eV from measured ones on average, and anion vacancies' 0.6 eV, and localised holes were up to 0.8 eV too deep; formation energies were 0.5 eV off for Schottky and Frenkel pairs, nearly all in halides, and a like calculation of neutral oxygen vacancies was 0.8 eV off."}, "notes": ["Charges from +2 to −2 were calculated, in a supercell of 112 atoms whose images lie 10.9 Å apart. There, at one mean-value k-point, away from Γ, VASP relaxed 33 defect structures with PBEsol, and then, with r²SCAN, the best at each charge that the defect held. A relaxation stops, often at its first step in the second functional, once it is predicted to gain under 4 meV more in the first or 8 meV in the second, and that gain is counted. One that runs out of steps may have up to 50 meV left. The size correction (after Kumagai and Oba) uses a static permittivity of 10.2 to 13.8 by axis.", "The remaining notes are on the crystal's structure and ground state.", "The gap in r²SCAN is typically 20 to 30% too narrow, by our tests."], "caution": "Some of these results are doubtful; see the notes after them.", "values": {"host_band_gap_eV": 6.93, "stable_charges": [2, -1, -2], "further_charges_may_be_stable": true, "transition_levels": [{"charges": "+2/-1", "above_valence_band_eV": null, "below_conduction_band_eV": null}, {"charges": "-1/-2", "above_valence_band_eV": 1.83, "below_conduction_band_eV": 5.11, "kind": "hole localised at the defect"}], "formation_energy_with_fermi_level_at_valence_band_top_eV": {"+2": 4.7, "0": 5.11, "-1": 5.26, "-2": 7.09}, "formation_energy_with_fermi_level_in_mid_gap_eV": 0.16, "growth_for_these_energies": {"favours_the_defect": "most", "chemical_potentials_from_elements_at_0_K_eV": {"Ba": -5.73}, "in_equilibrium_with": ["O₂ gas at 1000 K and 1 bar", "solid CaMgSiO₄ from the Materials Project", "solid Ca₈Si₅O₁₈ from the Materials Project", "solid BaCa₂Si₃O₉ from the Materials Project"]}, "opposite_growth": {"chemical_potentials_from_elements_at_0_K_eV": {"Ba": -1.38}, "in_equilibrium_with": ["elemental Si", "solid Ca₂SiO₄ from the Materials Project", "solid Ba₃CaSi₂O₈ from Alexandria", "solid MgO from the Materials Project"], "adds_to_formation_energy_eV": 4.35}, "unpaired_electrons": {"+2": 0, "-1": 1, "-2": 0}, "capture_of_a_carrier": {"charge_before": -1, "captures": "electron", "zero_phonon_line_eV": 5.11, "relaxation_energy_eV": 1.53, "mean_phonon_energy_meV": 66, "huang_rhys_factor": 23.0, "classical_barrier_to_nonradiative_capture_eV": 2.09, "emission_peak_if_radiative_eV": 3.58, "emission_width_at_300_K_eV": 0.81}}, "structure": {"cell": {"a": 5.425, "c": 6.8}, "sites": [["Ba", "1a", 0, 0, 0], ["Ca", "2d", "1/3", "2/3", 0.3407], ["Mg", "1b", 0, 0, 0.5], ["Si", "2d", "1/3", "2/3", 0.7727], ["O", "2d", "1/3", "2/3", 0.0085], ["O", "6g", 0.1163, 0.3544, 0.6752]], "relaxed_in": "r²SCAN", "starting_structure": "a measured one from the Crystallography Open Database"}, "ground_state": {"method": "r²SCAN", "program": "our DFT code", "energy_above_hull_meV_per_atom": 0, "magnetic_order": "none"}, "notes_on_the_results": {"notes": ["Aligned by the mean electrostatic potential, HSE06's valence-band top lies 0.79 eV below r²SCAN's, and its conduction-band bottom 0.15 eV above r²SCAN's, whose gap is 5.99 eV with the supercell's settings. Unless it is said below, a deep level stays put while those edges move, so its depth changes by that edge's shift.", "The level (+2/−1) isn't settled, since if the localised hole comes out too deep, it comes out too near the valence band. The crossing (+2/−2) doesn't depend on that, and lies 0.60 eV above the valence-band top. At the level (−1/−2) the hole is localised on a pair of O that were 3.01 Å apart. Its energy is taken from the orbital that it empties, in the distorted cell with that orbital filled, since r²SCAN would spread it out, and moves with the valence-band top from r²SCAN to HSE06.", "At a charge of −2, its 12 nearest O (at first 2.79 to 3.13 Å away) move about 0.1 Å outwards. At a charge of +2, one O atom nearby moves 1.4 Å towards the site, and then has 2 Si at 1.67 to 1.71 Å, while 4 other O atoms move 0.8 to 1.3 Å, and 4 atoms have between them formed 2 O–O bonds of 1.51 Å. At a charge of −1 the defect has the localised hole. It is shared by two O, which close from 3.01 to 2.41 Å and hold 51% and 39% of its orbital.", "At a charge of 0 it or the atoms near it can rearrange, but the best such structure that was found misses being stable by 0.03 eV where it comes nearest: its 12 nearest O (at first 2.79 to 3.13 Å away) move by up to 0.2 Å outwards and 0.3 Å inwards, and two O have formed a bond of 1.53 Å.", "At a charge of −1 the defect can capture an electron from the conduction-band bottom, which frees 5.11 eV. The atoms then move, by 3.9 amu^½ Å in mass-weighted distance, and give 1.53 eV to phonons, so the emission peaks at 3.58 eV. Of that relaxation, 0.39 eV is the correction for the cell's size, mostly for the ions' polarisation beyond it. The motion and its forces are only those within the cell. By the forces that set off that motion, the phonons' mean energy is 66 meV, and so the Huang–Rhys factor is 23. That makes the band 0.75 eV wide at half its height in the cold, and 0.81 eV at 300 K. The two states' parabolas cross 2.1 eV up, which is the classical barrier to capture without light. Any error in HSE06's gap passes into these energies. Stiff modes rule the phonons' mean energy, so the Huang–Rhys factor is a lower bound. In our tests in GaN, this method's emission peaks were 0.15 to 0.9 eV too low.", "At a charge of +2 at least one starting structure didn't settle, or rearranged the whole cell, and is left out. At a charge of 0 or above, the vacancy's holes can bond the anions around it in many ways. So further starting structures brought those anions together, or moved one towards the empty site. The most promising new structures, if any, were also relaxed in r²SCAN, and count where it finds them clearly lower. A still lower one isn't ruled out.", "By this method a hole also traps itself in the perfect crystal, by 1.03 eV, so no more than the rest of its depth binds it to the defect.", "These numbers aren't settled, and are only for information. Counted from the valence-band top, the runs put the level (+2/−1) at 0.19 eV.", "O₂ is taken as no richer than at 1000 K and 1 bar, and all else is at 0 K. With the Fermi level less than 3.39 eV below the conduction-band bottom its energy is below zero, so it would form until it had pushed the Fermi level back.", "Only the nearest neighbours are listed, so longer bonds may be left out. HSE06 often makes so wide a gap too narrow, by a few tenths of an eV or, in the widest, by over 2 eV, so levels may lie further from one edge or both than is given, and one just inside the true gap may be missed. The edges' error also passes into the formation energies of charged states, and of those with a shallow or localised carrier.", "The remaining notes are on the crystal's structure and ground state.", "Learned potentials relaxed some other structures of this formula and put them higher, and DFT didn't calculate them, so one may still be lower."]}, "run_times": {"this_property": ["Our DFT code, r²SCAN single point (14 atoms, 72 k-points): 8 s on 4 vCPUs (AMD EPYC).", "Our DFT code, HSE06 single point with band energies (14 atoms, 36 k-points, bands at 1 k-point): 34 s on 16 vCPUs (AMD EPYC).", "Our DFT code, r²SCAN single point with band energies (14 atoms, 135 k-points, bands at 4 k-points): 8 s on 4 vCPUs (AMD EPYC).", "Our DFT code, r²SCAN DFPT Γ-point phonons, permittivity and Born charges with their ground state (14 atoms, 72 k-points, further k-points of its own for the field's response): 18 s on 16 vCPUs (AMD EPYC).", "pydefect, finite-size charge corrections, 31 runs: 2 to 3 s each on 4 vCPUs, summing to 73 s.", "Its runs, timed or not, include those on the perfect crystal, and any on an element, but not those behind its hull of competing phases."]}}